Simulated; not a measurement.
{"formula": "Cu2MgSiTeSe3", "space_group": "Cm", "property": "second-order optical susceptibility", "method": {"name": "r²SCAN perturbation theory to third order, for the electrons at low frequency with the ions held", "program": "The DFT code, with our own scripts for the figures over directions", "known_error": "In our tests on CdTe, ZnGeP₂, GaAs and ZnO, whose gaps in r²SCAN are under 1.5 eV, the largest entries were 1.2, 1.2, 1.35 and 3.2 times those measured with infrared light (ZnO's by Zu et al., arXiv:2304.14532), and a smaller entry was far rougher."}, "notes": ["The response has local fields but no excitons, and keeps r²SCAN's own gap, which is about 1.1 eV on its k-mesh, though a mesh can miss the band edges.", "d is half of χ⁽²⁾, in Voigt's notation with x along a, y along b and z normal to both. Symmetry, and Kleinman's at low frequency, gives the entries that aren't listed, and all change sign in the inverted crystal.", "A powder's d is Kurtz and Perry's root mean square over orientations, which ignores phase matching. The largest d is a size, without its sign.", "Copper's filled 3d levels lie too high in r²SCAN, which often makes the gap far too narrow, so the electrons' response may be several times too large.", "The values leave out spin–orbit coupling.", "The remaining notes are on the crystal's structure and ground state.", "r²SCAN puts Cu's and Ag's filled d levels too high, so such a compound's gap is typically 0.6 to 1.1 eV too narrow, and can close."], "values": {"powder_d_pm_per_V": 30.2, "largest_d_with_pump_and_harmonic_polarised_alike_pm_per_V": 62.2, "light_polarised_for_that_d": "at θ = 49° from z and φ = 0° from x", "d_pm_per_V": {"d31": 38.6, "d32": -21.2, "d33": 14.6, "d13": 12.2, "d12": 8.44, "d11": 6.79}, "refractive_indices_for_light_polarised": {"along b": 2.716, "at θ = 86° from z and φ = 180° from x": 2.749, "at θ = 4° from z and φ = 0° from x": 2.88}, "miller_ratio_pm_per_V": 0.098}, "structure": {"cell": {"a": 8.221, "b": 8.182, "c": 6.846, "beta": 125.95}, "sites": [["Cu", "4b", 0, 0.2374, 0], ["Mg", "2a", 0.4959, 0, 0.4671], ["Si", "2a", 0.9797, 0, 0.4823], ["Te", "2a", 0.3571, 0, 0.7535], ["Se", "2a", 0.885, 0, 0.7397], ["Se", "4b", 0.3611, 0.2746, 0.2292]], "relaxed_in": "r²SCAN", "starting_structure": "a calculated one from the Open Quantum Materials Database"}, "ground_state": {"method": "r²SCAN", "program": "dft", "energy_above_hull_meV_per_atom": 49, "magnetic_order": "none"}, "notes_on_the_results": {"notes": ["Miller's ratio is the powder's d over the cube of the mean linear susceptibility. The run bounds its own numerical error at 0.08 pm/V in an entry of d."]}, "run_times": {"this_property": ["r²SCAN DFPT Raman tensors and χ⁽²⁾ with their ground state (8 atoms, 4×4×4 k-mesh, 648-point k-mesh for the density and further k-points of its own for the field's response): 9.5 min on 16 vCPUs (AMD EPYC)."]}}